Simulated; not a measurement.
{"formula": "CrS", "space_group": "P6_3/mmc", "property": "relaxed structure and ground state", "method": {"name": "OFR2", "program": "VASP 6.6.1", "in_general": "The crystal is relaxed with density functional theory in VASP, a plane-wave PAW code, using OFR2, a meta-GGA functional that takes the density's Laplacian in place of the orbitals' kinetic energy, with spin. DFT starts from a learned potential's guess (PET-MAD or PET-OMat) where that lies near the starting structure, and from the starting structure too where the guess goes far. A few collinear magnetic orders are tried wherever a moment survives, and the relaxation keeps the starting symmetry unless such an order lowers it. All this is at 0 K, for perfectly ordered crystals, without zero-point energy, spin–orbit coupling, a Hubbard U or long-range dispersion forces. VASP gives the energies, forces and stresses, and our own optimiser moves the atoms and the cell, with the stress corrected for the finite cutoff. In our tests 14 of 17 magnets with up to four atoms gave a result, for 4 to 38 core-hours each, and most larger ones hadn't after three hours on 16 CPUs. Its stress missed its energy's slope by enough to move the volumes of elemental H, Mn and Fe by 4 to 5%, and its forces on Zr were noisy by up to 0.08 eV/Å. Two elements that it doesn't take here converged in it to energies that seem too low by over 0.1 eV per atom, and a compound could do the same.", "caveats": ["The ground state's runs didn't search the filling of the open d or f shell, so a state of lower energy, perhaps with a gap, may have been missed.", "In our tests this functional took one or more elements, which it isn't run on, to energies that seem too low by over 0.1 eV per atom. A compound could do the same."]}, "caution": "Some of these results are doubtful; see the notes after them.", "values": {"volume_Å3_per_atom": 15.09, "density_g_per_cm3": 4.63, "formation_energy_eV_per_atom": -0.634, "band_gap_eV": 0.0, "magnetic_order": "antiferromagnetic", "net_spin_moment_μB_per_formula_unit": 0.0, "largest_atomic_spin_moment_μB": 3.06}, "structure": {"cell": {"a": 3.445, "c": 5.87}, "sites": [["Cr", "2a", 0, 0, 0], ["S", "2c", "1/3", "2/3", 0.25]], "relaxed_in": "OFR2", "starting_structure": "a measured one from the Crystallography Open Database", "before_relaxation": {"space_group": "C2/c", "cell": {"a": 3.826, "b": 5.913, "c": 6.089, "beta": 101.6}, "sites": [["Cr", "4a", 0, 0, 0], ["S", "4e", 0, 0.32, 0.25]]}}, "measured": ["The calculation began from the structure of COD 9007443 (Jellinek, Acta Crystallographica, 1957, doi:10.1107/S0365110X57002200)."], "notes_on_the_results": {"notes": ["Relaxed CrS: space group P6_3/mmc, 4 atoms in the primitive cell, 15.09 Å³ per atom, 4.63 g/cm³", "The crystal began in space group C2/c with 4 atoms in the primitive cell, and ended within 0.03 Å of this higher symmetry.", "Neighbours: Cr has 6 S at 2.47 Å and 2 Cr at 2.94 Å [CrS₆ octahedron]. S has 6 Cr at 2.47 Å.", "DFT ends in this structure both from the starting structure and from a learned potential's guess.", "Formation energy: −0.634 eV per atom, from antiferromagnetic bcc Cr (space group Im-3m) and orthorhombic S₈ (space group Fddd).", "Magnetism: antiferromagnetic, with no net moment. Spins are opposed in all of the Cr–Cr pairs at 2.94 Å and in 2/3 at 3.45 Å. The moments within atomic spheres, whose radii are about 0.4 of each atom's shortest bond and so grow with it, are Cr ±3.06 μB.", "This is the lowest state found from 16 collinear starts. On the structure relaxed from parallel spins, rougher runs with fewer k-points give the states these energies in meV per Cr, by the share of Cr–Cr pairs that are opposed: this order (all at 2.87 Å, 2/3 at 3.44 Å, 1/3 at 4.48 Å and 1/3 at 5.95 Å), −90; all at 2.87 Å, 2/3 at 3.44 Å, 1/3 at 4.48 Å and 2/3 at 5.95 Å, −82; all at 2.87 Å, 1/3 at 3.44 Å, 2/3 at 4.48 Å and 2/3 at 5.95 Å, −60; half at 2.87 Å, 2/3 at 3.44 Å, half at 4.48 Å and 2/3 at 5.95 Å, −56; parallel, 0. With each relaxed and with the full k-points, this state lies 107 meV per Cr below parallel spins. The list leaves out further states, from −53 up.", "By our own fit to the orders' energies, the couplings compete. So a non-collinear order, which this search leaves out, may be lower on the undistorted crystal, although this order's distortion can make up for that.", "This order shifts atoms by up to 0.07 Å, which is averaged out in the structure above. Before that averaging, Cr has 6 S at 2.44 to 2.51 Å.", "Band gap (OFR2): none, so it is a metal. The density of states at the Fermi level, averaged over about 0.1 eV, is 0.55 per eV per atom."], "on_the_method": {"caveats": ["By our own fit to the orders' energies, the couplings compete. So a non-collinear order, which this search leaves out, may be lower on the undistorted crystal, although this order's distortion can make up for that."]}}, "run_times": {"this_calculation": ["VASP, OFR2 single point, 12 runs (light settings): from 57 s (4 atoms, 384 k-points) to 4.8 min (8 atoms, 192 k-points, spin-polarised) on 4 vCPUs, summing to 32 min.", "VASP, OFR2 single point, 9 runs (spin-polarised, light settings): from 2.7 min (8 atoms, 192 k-points) to 14 min (16 atoms, 192 k-points) on 16 vCPUs (AMD EPYC), summing to 60 min.", "The learned potential PET-OMat, finite-difference Hessian to precondition DFT's relaxation, 15 runs: from 6 s (8 atoms) to 14 s (4 atoms) on 4 vCPUs (AMD EPYC), summing to 2.8 min.", "VASP, OFR2 relaxation, 11 runs (spin-polarised): from 2.6 min (4 atoms, 128 k-points, 3 steps) to 20 min (8 atoms, 72 k-points, 11 steps) on 16 vCPUs, summing to 1.9 h.", "VASP, OFR2 relaxation, 4 runs (spin-polarised): from 22 min (16 atoms, 90 k-points, 5 steps) to 58 min (16 atoms, 512 k-points, 3 steps) on 32 vCPUs (AMD EPYC), summing to 2.7 h.", "VASP, OFR2 single point with band energies (16 atoms, 512 k-points, bands at 174 k-points, spin-polarised): 73 min on 32 vCPUs (AMD EPYC).", "Together these used 174 vCPU-hours."]}}